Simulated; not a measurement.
{"step": "IrO(CH2CHCH2)* → IrO* + CH2CHCH2*", "face": "Ir(100)", "about": "Part of a network of reactions for the thermal atomic layer deposition of Ir on itself. The slab was cut from the crystal at rev-vdW-DF2's lattice (a = 3.859 Å), and is 7.7 Å thick, with its lowest 60% of atoms held. In rev-vdW-DF2 its surface energy is 22% above that of the lowest face that was tried, (111). In rev-vdW-DF2's tests of this slab with Cl, CO and an adatom, a finer k-mesh than the energies' moved an energy of adsorption by up to 0.009 eV (0.5%), a wider cell (where the site was the same) by 0.02 eV (0.9%), and more held layers by 0.06 eV (3.3%), where the percentages are of those energies' mean size. This face is as it was cut. A real clean Ir(100) takes on a denser, nearly hexagonal top layer, which many adsorbates undo, and which wasn't calculated.", "method": "Plane-wave PAW DFT in our DFT code. rev-vdW-DF2 made the structures and vibrations, from starts that learned potentials proposed, and r²SCAN+rVV10, optB88-vdW and RPBE are single points on those structures. optB88-vdW is close kin to rev-vdW-DF2, so their agreement shows little, and RPBE has no dispersion, so it binds large fragments too weakly. A star marks what is adsorbed. Each fragment is alone in its cell on a clean face, where a film that grows is crowded and rough. Energies are electronic, with no zero-point energy unless they say so. The slab is Ir80, with its lowest 48 atoms held, in a cell of 1.19 nm² by 25 Å, with a dipole correction. Its k-mesh is 2×2 shifted for structures and 3×3 shifted for energies, which are extrapolated from a Gaussian smearing of 0.2 eV. Each energy had a search for lower electronic states. rev-vdW-DF2's also tested for a magnet, and the other methods have spin only where it found one. Wavenumbers are with the slab held still, so by the reduced mass the stretch of a bond to one of its atoms is too low, by up to about half where that atom is much the lighter. Reactants and products are each at their lowest found, and apart, from runs that aren't among those timed here. Atoms count as bonded within 1.22 times the sum of their covalent radii plus 0.1 Å, and hollows of different stacking aren't told apart.", "search": "The learned potential PET-MAD began 32 scans, and refined the lowest, which it also tried at 24 other places. Another learned potential climbed from 32 copies of the lowest tops. DFT tried 1 of the lowest paths, and a lower one may exist. Moves between sites and conformers are taken to be faster than the step. One calculator jumped between all these structures, which is the likely cause of any warning on its trajectory's energy.", "known_errors": ["Against 15 barriers of small molecules on Ru, Rh, Ir and NiAl, derived from measurements (three are those of functionals that match molecular beams, one of them RPBE), the mean absolute error was 0.41 eV (46% of the mean size) in rev-vdW-DF2, 0.50 (55%) in r²SCAN+rVV10, 0.35 (39%) in optB88-vdW and 0.16 (18%) in RPBE. On average rev-vdW-DF2 put the 7 from the gas 0.56 eV (77%) too low, the 5 splittings on the surface 0.29 eV (31%) too low and the 3 recombinations 0.28 eV (22%) too high. In rev-vdW-DF2, 29 differences between them of over 0.2 eV (0.87 on average) were 58% off, and 86% had the right sign. So rev-vdW-DF2 missed our pass mark (0.2 eV and 25%, with differences under 50% off and 85% right in sign). RPBE met it. Trends between faces are barely tested. No measured case had a halogen, a precursor or a large ligand, or was on Mo or a silicide.", "In all 26 whole reactions that were checked against tabulated enthalpies (of metal halides, carbonyls and RuO₄), all four methods put the way from the gaseous precursor to the film too far uphill, by a mean 1.6 to 1.9 eV a molecule (47% to 57% of the mean size). Their spread doesn't show this error, and how it's shared among the steps is unknown.", "A random 162 steps were searched again on PET-MAD alone, about three times as hard and from another seed. In rev-vdW-DF2 its top was over 0.1 eV lower (about 14% of a typical barrier) in 24, and that much higher in 11. Only 10 of the lower ones were converged saddles that lead to the products, and those were at most 0.5 eV lower.", "As a test of the program alone, VASP made r²SCAN+rVV10 single points on the same structures for 1099 steps of smaller fragments without spin. Its barriers differed from our DFT code's by a mean 0.004 eV (0.6% of their mean size), and by at most 0.03."], "outcome": "The top is a saddle that was converged on DFT's forces, with a negative curvature along its mode. DFT relaxations from its two sides gave the structures before and after it. Those could stop at 0.05 eV/Å, so either may be a shelf and no true minimum. It's the highest point of a path of several stages, not all of which DFT followed.", "top_above_the_reactants_eV": {"rev-vdW-DF2": 0.93, "r²SCAN+rVV10": 0.87, "optB88-vdW": 0.96, "RPBE": 1.17, "range": "0.30 eV, 31% of their mean size (0.09 eV without RPBE)"}, "reaction_energy_eV": {"rev-vdW-DF2": -1.02, "r²SCAN+rVV10": -1.03, "optB88-vdW": -1.0, "RPBE": -1.2, "range": "0.20 eV, 19% of their mean size (0.03 eV without RPBE)", "signs": "agree"}, "rates": {"about": "By transition-state theory, at kT/h over the highest in free energy of the top and the two sides, with no tunnelling, diffusion or count of equivalent paths. Where two fragments meet, a constant is per site, and is to be multiplied by both coverages. The adsorbate's atoms vibrate harmonically on a rigid slab, with imaginary modes and those under 50 cm⁻¹ raised to that, which understates the entropy of what is loosely bound.", "°C": [200, 300, 400], "forward": {"rev-vdW-DF2_zero_point_change_to_the_top_eV": -0.04, "rev-vdW-DF2_prefactor_over_the_top_at_300_°C_per_s": "1.5e+12", "log10_rate_constant_per_s": {"rev-vdW-DF2": [2.7, 4.4, 5.6], "r²SCAN+rVV10": [3.3, 4.9, 6.0], "optB88-vdW": [2.4, 4.1, 5.3], "RPBE": [0.2, 2.3, 3.8], "range": [3.1, 2.6, 2.2], "range_without_RPBE": [0.9, 0.8, 0.7]}}, "backward": {"rev-vdW-DF2_zero_point_change_to_the_top_eV": -0.05, "rev-vdW-DF2_prefactor_over_the_top_at_300_°C_per_s": "2.0e+12", "log10_rate_constant_per_s": {"rev-vdW-DF2": [-7.9, -4.3, -1.8], "r²SCAN+rVV10": [-7.4, -4.0, -1.5], "optB88-vdW": [-8.1, -4.5, -2.0], "RPBE": [-12.4, -8.1, -5.0], "range": [5.0, 4.1, 3.5], "range_without_RPBE": [0.7, 0.5, 0.5]}}}, "in_rev-vdW-DF2": {"apart": {"IrO(CH2CHCH2)*": "Ir to 4 Ir; C to 1 Ir (×2); O to 1 Ir", "IrO*": "Ir to 4 Ir", "CH2CHCH2*": "C to 1 Ir (×3)"}, "along_the_path": {"before": {"eV_against_the_top_on_the_structures_mesh": -0.49, "parting_Ir1–C7_Å": 2.28, "bonded": "Ir to 4 Ir; C to 1 Ir (×3); O to 2 Ir"}, "top": {"eV_against_the_top_on_the_structures_mesh": 0.0, "parting_Ir1–C7_Å": 3.17, "bonded": "Ir to 4 Ir; C to 1 Ir (×2); C to 2 Ir; O to 2 Ir"}, "after": {"eV_against_the_top_on_the_structures_mesh": -0.49, "parting_Ir1–C7_Å": 4.14, "bonded": "Ir to 4 Ir; C to 1 Ir (×2); O to 2 Ir"}}, "at_the_top": {"bonds_to_the_slab_Å": {"Ir1–Ir(s)": [2.48, 2.54, 2.6, 2.64], "C2–Ir(s)": [2.14], "C5–Ir(s)": [2.16], "C7–Ir(s)": [2.37, 2.43], "O10–Ir(s)": [2.06, 2.08]}, "own_bonds_Å": {"C2–C5": 1.48, "C5–C7": 1.46, "Ir1–O10": 1.97}, "bader_charge_e": -0.72, "bader_charges_e": {"Ir1": 0.18, "C2": -0.11, "C5": -0.08, "C7": -0.17, "O10": -0.77}, "work_function_eV": {"clean": 5.81, "with_it": 5.07}, "d_band_centre_of_the_bonded_atoms_when_clean_eV": -2.02, "largest_move_of_a_slab_atom_Å": 0.18, "wavenumbers_cm-1": "173i 103 117 130 140 146 239 301 352 403 427 503 510 639 712 815 885 935 978 1018 1117 1141 1303 1331 1388 2486 2951 3008 3030 3076", "structure_Å": "Ir1 0.00 0.00 1.68; C2 4.00 0.74 2.11; H3 4.91 1.17 2.56; H4 3.10 1.19 2.55; C5 4.00 -0.74 2.11; H6 4.86 -1.24 2.58; C7 2.76 -1.50 2.06; H8 2.79 -2.53 2.43; H9 1.89 -0.92 2.48; O10 -1.97 -0.04 1.56; Ir(s) -1.53 -1.50 0.14; Ir(s) -1.56 1.40 0.14; Ir(s) 1.31 -1.50 0.12; Ir(s) 1.29 1.35 0.05; Ir(s) 3.98 1.30 0.05; Ir(s) 4.02 -1.43 0.06"}}, "run_times": ["a search for a fragment's poses with the learned potential PET-MAD (90 atoms): 713 s on 16 vCPUs (AMD EPYC).", "a search for a step's saddles with the learned potential PET-MAD (90 atoms): 2,480 s on 16 vCPUs (AMD EPYC).", "rev-vdW-DF2 search for a saddle and its ends in our DFT code, with the learned potential PET-MAD choosing the steps, 2 runs (90 atoms): 1,535 to 1,778 s each on 16 vCPUs (Intel Xeon).", "rev-vdW-DF2 relaxation of a slab in our DFT code (80 atoms): 58 s on 16 vCPUs (Intel Xeon).", "rev-vdW-DF2 single point on a slab in our DFT code, with a search for lower electronic states, 3 runs (80 to 90 atoms): 29 to 641 s each on 16 vCPUs (AMD EPYC).", "r²SCAN+rVV10 single point on a slab in our DFT code, with a search for lower electronic states, 2 runs (80 to 90 atoms): 193 to 314 s each on 16 vCPUs (AMD EPYC, Intel Xeon).", "optB88-vdW single point on a slab in our DFT code, with a search for lower electronic states, 2 runs (80 to 90 atoms): 49 to 158 s each on 16 vCPUs (AMD EPYC, Intel Xeon).", "RPBE single point on a slab in our DFT code, with a search for lower electronic states, 2 runs (80 to 90 atoms): 56 to 159 s each on 16 vCPUs (AMD EPYC, Intel Xeon).", "searches for saddles and their ends with a learned potential, and not DFT (90 atoms): 24 s on one shared H100.", "rev-vdW-DF2 force constants of an adsorbate by finite differences in our DFT code, 2 runs (90 atoms): 678 to 949 s each on 16 vCPUs (AMD EPYC, Intel Xeon)."]}